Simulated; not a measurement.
{"formula": "AlAmTeO6", "space_group": "P-31c", "property": "Bader charges", "method": {"name": "r²SCAN, with Bader's analysis of the density", "program": "our DFT code", "known_error": "In our tests on over 100 crystals, our DFT code's and VASP's mean charges of an element differed by 0.01 e in the median, and by about 0.3 e at most, in perchlorates, where our DFT code's match a calculation with all the electrons."}, "notes": ["A Bader charge is not an oxidation state: in a salt it's usually smaller, and in an alloy it also counts how the atoms share the space.", "Our own script averages the atoms' charges, and gives any maximum of the density on a bond between two like atoms of a non-metal or metalloid to those atoms.", "The values leave out spin–orbit coupling.", "The remaining notes are on the crystal's structure and ground state.", "Nearly all the compounds of Am from which the hull is built are copies of like elements' compounds, so a missing competing phase is likelier than usual.", "A partly filled 5f shell has several states in r²SCAN, and a calculation can end in one that is up to 0.1 eV per atom above the lowest, with another gap and another ranking of the magnetic orders. In our tests against measurement, r²SCAN bound trivalent americium too weakly, by about 0.8 eV for each Am atom, and tetravalent by 0.4. So it can make americium divalent where it really isn't.", "The ground state's moments on americium are the spins alone, without the orbital moments that spin–orbit coupling brings. In trivalent americium, the usual kind, the orbital moment cancels the spin, so americium may really have no moment.", "r²SCAN puts the filled 5f levels of americium too high and the empty ones too low, so the real gap may be much wider than r²SCAN's, as it was by 1.5 to 2 eV in our tests of three dioxides.", "With spin–orbit coupling a gap in r²SCAN is usually too narrow, so it needn't be nearer the real one than the gap without.", "r²SCAN can choose the wrong magnetic order, or give one to a crystal that really has none."], "caution": "The crystal's structure or ground state is in some doubt; see the notes after the results.", "values": {"mean_charges_e": {"Al": 2.59, "Am": 2.26, "Te": 3.44, "O": -1.38}, "mean_basin_volumes_Å3": {"Al": 3.2, "Am": 18.3, "Te": 8.4, "O": 13.8}}, "structure": {"cell": {"a": 5.05, "c": 10.214}, "sites": [["Al", "2c", "1/3", "2/3", 0.25], ["Am", "2b", 0, 0, 0], ["Te", "2d", "2/3", "1/3", 0.25], ["O", "12i", 0.0022, 0.3728, 0.1458]], "relaxed_in": "r²SCAN", "starting_structure": "a guess, made by putting other elements into another crystal's structure, with its cell estimated from like compounds, by learned potentials and a fit to DFT's volumes"}, "ground_state": {"method": "r²SCAN", "program": "our DFT code", "energy_above_hull_meV_per_atom": 0, "magnetic_order": "ferromagnetic", "kind_of_order_is_decided_in_this_method": false}, "notes_on_the_results": {"notes": ["The remaining notes are on the crystal's structure and ground state.", "The magnetic order is undecided, since the lowest states are too close to rank with confidence.", "A distortion to a lower symmetry strains the crystal by up to 0.8% and shifts atoms by up to 0.02 Å, which is averaged out in the structure that is given."]}, "run_times": {"this_property": ["Our DFT code, r²SCAN single point with Bader charges (18 atoms, 180 k-points, spin-polarised): 75 s on 16 vCPUs (Intel Xeon)."]}}